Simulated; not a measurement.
{"material": "Pmmn Cu₃Sn(021) on P2₁/m MoTe₂(001)", "family": "joints between two conductors", "design": {"substrate": "MoTe2 P2_1/m", "film": "Cu3Sn", "fit": 1}, "method": "One abrupt interface between two stoichiometric slabs in vacuum, at 0 K, with the film strained to the substrate. Indices are on the axes of each space group's standard setting. Each crystal was relaxed beforehand in r²SCAN+rVV10 in VASP. The learned potential PET-MAD ranked its faces and endings, and with D3 chose the arrangement, and but for magnetic metals and some other magnets set the film's thinning and inner displacements and each slab's far face, which DFT holds as they are. r²SCAN+rVV10 in our DFT code (PAW, 480 eV, dipole correction) relaxed up to 6 Å on each side of the interface, and the same atoms of each slab alone, for up to three pairs of endings. The values are those of the pair with the highest work of separation less the cost of its two cuts, which is the potential's less what the bare slabs gain in DFT.", "check_against_measurements": {"summary": "The works were compared with published values for 30 pairs. The 6 pairs of solid elements, whose values rest on estimated surface energies, were 0.27 J/m² off (root mean square), but the 24 of a metal on a carbide, nitride or boride, mostly measured as liquid drops and then raised by 28% (the median by which the solid metals' calculated surface energies exceed their liquids' measured surface tensions), were 1.3 J/m² too high on average, and their differences hardly beat predicting none (1.15 against 1.26 J/m²). The work functions of 41 faces, nearly all of elements, were 0.31 eV off, and 0.11 eV too low on average. Works between other compounds, and the distance, are unchecked. About a fifth of the library was added after this comparison: most of its magnets, ordered alloys and semimetals, every crystal of over 24 atoms, and those with Pr, Nd or a noble gas.", "properties": {"work of separation": {"bar": "missed, with an error in a change of 1.18 J/m², against a bar of 0.45 and 1.44 for predicting no change", "least_change_taken_as_resolved": "1.45 J/m²"}, "contact potential": {"bar": "missed, with an error in a change of 0.41 eV, against a bar of 0.30 and 0.82 for predicting no change", "least_change_taken_as_resolved": "0.45 eV"}}}, "warnings": ["Nothing tests how far the two crystals would react in time, or whether this interface could be grown. Other faces, endings or oxygen contents can give very different values."], "caution": "Some of these results are doubtful; see the notes after them.", "substrate": {"formula": "MoTe2", "space_group": "P2_1/m", "lattice_lengths_A": [6.331, 3.497, 14.167], "face": "(001)", "cells_in_the_ending": 1, "outer_planes_before_relaxing": "Te, Te at 0.6 Å, Mo₂ at 2.1 Å", "on_the_relaxed_bare_face": "each element's outermost atom lies at a depth of 0.0 Å for Te and 1.9 Å for Mo", "bare_work_function_eV": 4.77}, "film": {"formula": "Cu3Sn", "space_group": "Pmmn", "lattice_lengths_A": [4.282, 5.459, 4.757], "face": "(021)", "cells_in_the_ending": 1, "outer_planes_before_relaxing": "Cu₃Sn, Cu₃Sn at 0.9 Å, Cu₃Sn at 2.4 Å", "on_the_relaxed_bare_face": "each element's outermost atom lies at a depth of 0.0 Å for Sn and 0.3 Å for Cu", "note": "The lattice lengths are the unstrained crystal's, and the bare levels the strained film's.", "bare_work_function_eV": 4.52}, "fit": "3 cells of Cu₃Sn(021) on 6 of MoTe₂(001), with [01-2] along [010], in 132.8 Å² and 192 atoms; the film is strained by −1.4% and −4.3% in the plane and +3.6% along its normal", "values": {"work_of_separation_J_per_m2": 0.71, "shortest_distance_across_A": 2.58, "contact_potential_eV": -0.26}, "standard_errors": {}, "definitions": {"work_of_separation_J_per_m2": "The energy to part the interface into two relaxed slabs, with the film still strained.", "shortest_distance_across_A": "The shortest distance between an atom of the substrate and one of the film.", "contact_potential_eV": "The film's work function less the substrate's, on the bare faces that join."}, "search": ["the learned potential PET-MAD, with D3's dispersion, relaxed 32 placings of 2 pairs of endings, and has a work of separation of 0.94 J/m² for this one", "MoTe₂ ends, before relaxing and in one cell of its face, in Te, Te at 0.6 Å, Mo₂ at 2.1 Å", "Cu₃Sn ends, before relaxing and in one cell of its face, in Cu₃Sn, Cu₃Sn at 0.9 Å, Cu₃Sn at 2.4 Å"], "other_endings": ["in the same DFT with MoTe₂ ending in another arrangement of the same planes, which ranks 0.00 J/m² behind: contact potential −0.26 eV and work of separation 0.71 J/m², with a bare work function of 4.77 eV for MoTe₂ and Cu–Te nearest across (its joined cell's furthest atom, of Sn, moved 1.24 Å; less sure, for a rearranged joined cell)", "another pair of endings ties with the first, in this ranking or in the potential's alone, so its values could have come first"], "bonding": "shortest distance across 2.58 Å (Cu–Te, the film's atom first); contacts within 1.17 times their covalent radii and 0.7 Å of both atoms' shortest: Cu–Te 6.8 per nm² at 2.58–2.90 Å, Sn–Te 1.5 per nm² at 2.92–2.93 Å", "structure": {"cell_A": [[10.492, 0.0, 0.0], [0.0, 12.662, 0.0], [0.0, 0.0, 38.4]], "symbols": "Te Te Mo Mo Te Te Te Te Mo Mo Te Te Te Te Mo Mo Te Te Te Te Mo Mo Te Te Te Te Mo Mo Te Te Te Te Mo Mo Te Te Te Te Mo Mo Te Te Te Te Mo Mo Te Te Te Te Mo Mo Te Te Te Te Mo Mo Te Te Te Te Mo Mo Te Te Te Te Mo Mo Te Te Cu Cu Sn Cu Cu Sn Cu Cu Cu Cu Sn Cu Cu Sn Cu Cu Cu Cu Sn Cu Cu Sn Cu Cu Cu Cu Sn Cu Cu Sn Cu Cu Cu Cu Sn Cu Cu Sn Cu Cu Cu Cu Sn Cu Cu Sn Cu Cu Cu Cu Sn Cu Cu Sn Cu Cu Cu Cu Sn Cu Cu Sn Cu Cu Cu Cu Sn Cu Cu Sn Cu Cu Cu Cu Sn Cu Cu Sn Cu Cu Cu Cu Sn Cu Cu Sn Cu Cu Cu Cu Sn Cu Cu Sn Cu Cu Cu Cu Sn Cu Cu Sn Cu Cu Cu Cu Sn Cu Cu Sn Cu Cu Cu Cu Sn Cu Cu Sn Cu Cu", "substrate_atoms": 72, "positions_from_the_learned_potential_A": [[0.88, 5.04, 7.16], [2.63, 1.9, 7.73], [2.63, 4.38, 9.11], [0.87, 0.33, 9.31], [0.88, 2.8, 10.66], [2.62, 6.0, 11.26], [2.66, 3.37, 14.1], [0.96, 6.63, 14.67], [1.04, 4.13, 16.07], [2.64, 1.81, 16.29], [2.66, 5.68, 17.61], [0.86, 2.53, 18.22], [0.88, 11.37, 7.16], [2.63, 8.23, 7.73], [2.63, 10.71, 9.11], [0.87, 6.66, 9.31], [0.88, 9.13, 10.66], [2.62, 12.33, 11.26], [2.64, 9.9, 14.33], [0.83, 0.28, 14.73], [0.67, 10.48, 16.16], [2.66, 8.18, 16.33], [2.62, 11.96, 17.44], [0.82, 8.76, 18.22], [4.38, 5.04, 7.16], [6.12, 1.9, 7.73], [6.12, 4.38, 9.11], [4.37, 0.33, 9.31], [4.37, 2.8, 10.66], [6.12, 6.0, 11.26], [6.07, 3.38, 14.08], [4.34, 6.62, 14.7], [4.37, 4.11, 16.06], [6.14, 1.8, 16.28], [6.07, 5.68, 17.61], [4.41, 2.47, 18.22], [4.38, 11.37, 7.16], [6.12, 8.23, 7.73], [6.12, 10.71, 9.11], [4.37, 6.66, 9.31], [4.37, 9.13, 10.66], [6.12, 12.33, 11.26], [6.17, 9.82, 14.16], [4.42, 0.26, 14.71], [4.6, 10.5, 16.19], [6.06, 8.14, 16.24], [6.18, 12.04, 17.84], [4.41, 8.84, 18.27], [7.87, 5.04, 7.16], [9.62, 1.9, 7.73], [9.62, 4.38, 9.11], [7.87, 0.33, 9.31], [7.87, 2.8, 10.66], [9.62, 6.0, 11.26], [9.63, 3.49, 14.21], [7.81, 6.62, 14.62], [7.69, 4.15, 16.03], [9.6, 1.84, 16.3], [9.62, 5.64, 17.36], [7.85, 2.58, 18.16], [7.87, 11.37, 7.16], [9.62, 8.23, 7.73], [9.62, 10.71, 9.11], [7.87, 6.66, 9.31], [7.87, 9.13, 10.66], [9.62, 12.33, 11.26], [9.58, 9.82, 14.12], [7.88, 0.28, 14.74], [7.88, 10.49, 16.15], [9.64, 8.13, 16.18], [9.62, 12.05, 17.77], [7.87, 8.7, 18.11], [9.37, 1.45, 30.96], [6.58, 1.45, 30.84], [3.98, 1.45, 31.24], [1.42, 1.45, 30.87], [0.17, 3.56, 30.36], [7.97, 3.56, 30.53], [5.3, 3.56, 30.23], [2.65, 3.56, 30.18], [5.34, 1.45, 28.71], [2.73, 1.45, 28.61], [0.06, 1.45, 28.63], [7.91, 1.45, 28.6], [6.69, 3.56, 27.99], [4.04, 3.56, 27.8], [1.4, 3.56, 27.81], [9.14, 3.56, 27.79], [1.45, 1.45, 26.31], [9.22, 1.45, 26.23], [6.57, 1.46, 26.27], [3.94, 1.45, 26.17], [2.7, 3.57, 25.45], [0.04, 3.54, 25.4], [7.9, 3.56, 25.42], [5.23, 3.53, 25.3], [7.95, 1.47, 23.89], [5.31, 1.48, 23.75], [2.64, 1.42, 23.81], [10.44, 1.46, 23.74], [9.23, 3.65, 22.95], [6.6, 3.71, 22.83], [3.99, 3.54, 23.04], [1.25, 3.52, 22.97], [3.96, 1.44, 21.4], [1.36, 1.44, 21.38], [9.15, 1.37, 21.38], [6.45, 1.45, 21.3], [5.21, 3.51, 20.59], [2.64, 3.95, 20.68], [0.03, 3.49, 20.73], [7.81, 3.49, 20.56], [9.37, 5.67, 30.96], [6.58, 5.67, 30.84], [3.98, 5.68, 31.24], [1.42, 5.67, 30.87], [0.17, 7.78, 30.36], [7.97, 7.78, 30.53], [5.3, 7.78, 30.23], [2.65, 7.78, 30.18], [5.34, 5.67, 28.71], [2.73, 5.67, 28.61], [0.06, 5.67, 28.63], [7.91, 5.67, 28.6], [6.69, 7.78, 27.99], [4.04, 7.78, 27.8], [1.4, 7.78, 27.81], [9.14, 7.78, 27.79], [1.45, 5.67, 26.31], [9.22, 5.67, 26.23], [6.57, 5.68, 26.27], [3.94, 5.67, 26.17], [2.7, 7.78, 25.45], [0.04, 7.81, 25.4], [7.9, 7.79, 25.42], [5.24, 7.82, 25.3], [7.98, 5.67, 23.94], [5.27, 5.67, 23.98], [2.62, 5.67, 23.76], [10.41, 5.67, 23.9], [9.22, 7.69, 22.95], [6.61, 7.63, 22.82], [3.99, 7.8, 23.07], [1.23, 7.81, 23.0], [4.49, 5.67, 21.64], [0.82, 5.66, 21.66], [9.15, 5.66, 20.25], [6.51, 5.66, 20.23], [5.22, 7.82, 20.61], [2.64, 7.41, 20.76], [0.03, 7.84, 20.73], [7.82, 7.85, 20.54], [9.37, 9.89, 30.96], [6.58, 9.89, 30.84], [3.98, 9.9, 31.24], [1.42, 9.89, 30.87], [0.17, 12.0, 30.36], [7.97, 12.0, 30.53], [5.3, 12.0, 30.23], [2.65, 12.0, 30.18], [5.34, 9.89, 28.71], [2.73, 9.89, 28.61], [0.06, 9.89, 28.63], [7.91, 9.89, 28.6], [6.69, 12.0, 27.99], [4.04, 12.0, 27.8], [1.4, 12.0, 27.81], [9.14, 12.0, 27.79], [1.45, 9.89, 26.31], [9.22, 9.89, 26.23], [6.57, 9.9, 26.27], [3.94, 9.89, 26.17], [2.72, 12.0, 25.49], [0.07, 12.0, 25.4], [7.9, 12.0, 25.46], [5.22, 12.01, 25.25], [7.95, 9.87, 23.88], [5.32, 9.87, 23.74], [2.64, 9.92, 23.81], [10.44, 9.88, 23.73], [9.22, 12.0, 23.14], [6.62, 12.0, 22.88], [3.98, 12.0, 22.95], [1.21, 12.0, 22.83], [3.96, 9.9, 21.41], [1.36, 9.89, 21.39], [9.15, 9.97, 21.36], [6.46, 9.9, 21.29], [5.26, 12.0, 20.54], [2.64, 12.0, 20.37], [10.47, 12.01, 20.49], [7.76, 12.0, 20.35]], "relaxed_positions_A": [[0.88, 5.04, 7.16], [2.63, 1.9, 7.73], [2.63, 4.38, 9.11], [0.87, 0.33, 9.31], [0.88, 2.8, 10.66], [2.62, 6.0, 11.26], [2.66, 3.3, 14.24], [0.96, 6.57, 14.84], [1.08, 4.07, 16.22], [2.67, 1.76, 16.47], [2.68, 5.63, 17.79], [0.92, 2.52, 18.41], [0.88, 11.37, 7.16], [2.63, 8.23, 7.73], [2.63, 10.71, 9.11], [0.87, 6.66, 9.31], [0.88, 9.13, 10.66], [2.62, 12.33, 11.26], [2.66, 9.83, 14.48], [0.87, 0.2, 14.91], [0.67, 10.38, 16.29], [2.71, 8.12, 16.49], [2.64, 11.87, 17.65], [0.8, 8.63, 18.33], [4.38, 5.04, 7.16], [6.12, 1.9, 7.73], [6.12, 4.38, 9.11], [4.37, 0.33, 9.31], [4.37, 2.8, 10.66], [6.12, 6.0, 11.26], [6.05, 3.31, 14.2], [4.36, 6.56, 14.84], [4.37, 4.05, 16.2], [6.04, 1.75, 16.42], [6.11, 5.62, 17.73], [4.43, 2.46, 18.39], [4.38, 11.37, 7.16], [6.12, 8.23, 7.73], [6.12, 10.71, 9.11], [4.37, 6.66, 9.31], [4.37, 9.13, 10.66], [6.12, 12.33, 11.26], [6.2, 9.79, 14.28], [4.4, 0.17, 14.88], [4.63, 10.41, 16.32], [6.15, 8.09, 16.37], [6.16, 11.98, 17.99], [4.48, 8.71, 18.41], [7.87, 5.04, 7.16], [9.62, 1.9, 7.73], [9.62, 4.38, 9.11], [7.87, 0.33, 9.31], [7.87, 2.8, 10.66], [9.62, 6.0, 11.26], [9.65, 3.42, 14.36], [7.81, 6.52, 14.73], [7.68, 4.04, 16.15], [9.76, 1.8, 16.47], [9.6, 5.56, 17.5], [7.87, 2.47, 18.27], [7.87, 11.37, 7.16], [9.62, 8.23, 7.73], [9.62, 10.71, 9.11], [7.87, 6.66, 9.31], [7.87, 9.13, 10.66], [9.62, 12.33, 11.26], [9.58, 9.77, 14.25], [7.91, 0.25, 14.97], [7.91, 10.43, 16.3], [9.55, 8.06, 16.32], [9.69, 11.98, 17.94], [7.88, 8.64, 18.3], [9.35, 1.37, 31.22], [6.55, 1.37, 31.1], [3.96, 1.37, 31.5], [1.4, 1.37, 31.13], [0.15, 3.48, 30.62], [7.95, 3.48, 30.79], [5.27, 3.48, 30.49], [2.63, 3.48, 30.44], [5.32, 1.37, 28.97], [2.7, 1.37, 28.87], [0.04, 1.37, 28.89], [7.88, 1.37, 28.86], [6.67, 3.48, 28.25], [4.02, 3.48, 28.06], [1.37, 3.48, 28.07], [9.12, 3.48, 28.05], [1.42, 1.37, 26.57], [9.2, 1.37, 26.49], [6.55, 1.37, 26.53], [3.92, 1.37, 26.43], [2.69, 3.5, 25.7], [0.03, 3.46, 25.66], [7.89, 3.47, 25.71], [5.22, 3.46, 25.53], [7.95, 1.41, 24.12], [5.3, 1.41, 24.03], [2.62, 1.33, 24.07], [10.44, 1.37, 23.99], [9.21, 3.56, 23.24], [6.62, 3.67, 23.03], [4.0, 3.43, 23.28], [1.21, 3.43, 23.19], [3.98, 1.34, 21.69], [1.41, 1.36, 21.61], [9.21, 1.31, 21.63], [6.49, 1.37, 21.65], [5.23, 3.38, 20.8], [2.66, 3.86, 20.98], [0.02, 3.42, 20.92], [7.8, 3.36, 20.7], [9.35, 5.59, 31.22], [6.55, 5.59, 31.1], [3.96, 5.59, 31.5], [1.4, 5.59, 31.13], [0.15, 7.7, 30.62], [7.95, 7.7, 30.79], [5.27, 7.7, 30.49], [2.63, 7.7, 30.44], [5.32, 5.59, 28.97], [2.7, 5.59, 28.87], [0.04, 5.59, 28.89], [7.88, 5.59, 28.86], [6.67, 7.7, 28.25], [4.02, 7.7, 28.06], [1.37, 7.7, 28.07], [9.12, 7.7, 28.05], [1.42, 5.59, 26.57], [9.2, 5.59, 26.49], [6.55, 5.59, 26.53], [3.92, 5.59, 26.43], [2.68, 7.68, 25.71], [0.02, 7.72, 25.66], [7.89, 7.71, 25.71], [5.22, 7.73, 25.54], [7.99, 5.59, 24.21], [5.23, 5.59, 24.23], [2.61, 5.58, 23.93], [10.42, 5.59, 24.14], [9.21, 7.61, 23.2], [6.62, 7.52, 23.03], [4.0, 7.74, 23.31], [1.18, 7.74, 23.21], [4.55, 5.59, 21.86], [0.78, 5.59, 21.87], [9.14, 5.56, 20.38], [6.5, 5.56, 20.35], [5.24, 7.77, 20.8], [2.66, 7.33, 21.03], [0.03, 7.75, 20.88], [7.82, 7.77, 20.72], [9.35, 9.81, 31.22], [6.55, 9.81, 31.1], [3.96, 9.81, 31.5], [1.4, 9.81, 31.13], [0.15, 11.92, 30.62], [7.95, 11.92, 30.79], [5.27, 11.92, 30.49], [2.63, 11.92, 30.44], [5.32, 9.81, 28.97], [2.7, 9.81, 28.87], [0.04, 9.81, 28.89], [7.88, 9.81, 28.86], [6.67, 11.92, 28.25], [4.02, 11.92, 28.06], [1.37, 11.92, 28.07], [9.12, 11.92, 28.05], [1.42, 9.81, 26.57], [9.2, 9.81, 26.49], [6.55, 9.82, 26.53], [3.92, 9.81, 26.43], [2.67, 11.92, 25.79], [0.04, 11.92, 25.66], [7.88, 11.92, 25.73], [5.16, 11.92, 25.49], [7.96, 9.77, 24.13], [5.31, 9.76, 24.02], [2.62, 9.85, 24.08], [10.44, 9.81, 23.98], [9.21, 11.92, 23.39], [6.58, 11.91, 23.18], [3.95, 11.92, 23.2], [1.2, 11.92, 23.01], [3.99, 9.82, 21.7], [1.41, 9.79, 21.61], [9.21, 9.86, 21.62], [6.49, 9.8, 21.6], [5.32, 11.93, 20.76], [2.69, 11.89, 20.58], [10.5, 11.92, 20.67], [7.79, 11.93, 20.8]], "largest_force_eV_per_A": 0.063}, "notes_on_the_results": {"warnings": ["MoTe₂ has few states at its Fermi level, which its faces, strain or doping can therefore move, and it's calculated without spin–orbit coupling.", "The joined cell has rearranged, moving an atom of Sn in Cu₃Sn by 1.2 Å, and another search could end elsewhere."]}, "run_times": ["structure search with the learned potential PET-MAD and D3 (192 atoms): 267 s on 16 vCPUs (Intel Xeon).", "r²SCAN+rVV10 relaxation of a slab in our DFT code, 5 runs (72 to 192 atoms): 90 to 2,321 s each on 16 vCPUs (AMD EPYC, Intel Xeon).", "r²SCAN+rVV10 single point of a slab in our DFT code, 2 runs (192 atoms): 507 to 812 s each on 60 vCPUs (AMD EPYC, Intel Xeon).", "r²SCAN+rVV10 single point of a slab in our DFT code, 3 runs (72 to 120 atoms): 99 to 409 s each on 16 vCPUs (AMD EPYC)."]}